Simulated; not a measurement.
{"formula": "AlPO4", "space_group": "C222_1", "property": "orbital make-up of the electronic states", "method": {"name": "r²SCAN, with Löwdin's projections of the states", "program": "our DFT code", "known_error": "In our tests on 61 crystals, our DFT code and VASP agreed within 0.05 eV on a centre and 1 point on a share nine times in ten, but another choice of orbitals often changes a share by 10 to 60% of itself, and typically moves a centre by 0.1 eV, or by 0.3 for an early metal's d and 0.7 for a metal's p."}, "notes": ["Our DFT code projects the states on free atoms' orbitals, made orthogonal by Löwdin's method, and our own script averages over energy, so counts and shares are approximate.", "A shell's centre is the mean energy of the middle 80% of its filled states, over all its element's atoms, and its marks are the means around their 10% and 90% points. Its count includes its share of the bonds, so a formally empty shell has one too.", "What a shell has below the lowest energy that is counted, as in the 2s bands of N, O and F, is left out, so its count can be short.", "Energies are from the valence-band top, and states are counted down to −12 eV. A shell may have gaps between its marks, so its centre is a mean and needn't be a level. Weight in a distant band can pull a mark far out, and the centre too.", "The shares of the highest filled and the lowest empty state are means over any states that are degenerate with them. Those within 0.3 eV can differ, since a flatter band nearby can outweigh that state.", "The remaining notes are on the crystal's structure and ground state.", "The gap in r²SCAN is typically 20 to 30% too narrow, by our tests."], "caution": "Some of these results are doubtful; see the notes after them.", "structure": {"cell": {"a": 7.096, "b": 7.111, "c": 6.996}, "sites": [["Al", "4a", 0.1974, 0, 0], ["P", "4b", 0, 0.3043, 0.25], ["O", "8c", 0.0541, 0.1828, 0.0784], ["O", "8c", 0.1662, 0.4286, 0.3067]], "relaxed_in": "r²SCAN", "starting_structure": "a calculated one from the Materials Project"}, "values": {"filled_shells": {"Al 3p": {"electrons_per_atom": 0.7, "centre_eV": -4.4, "lower_mark_eV": -7.5, "upper_mark_eV": -1.5}, "P 3p": {"electrons_per_atom": 1.1, "centre_eV": -5.22, "lower_mark_eV": -6.5, "upper_mark_eV": -2.4}, "O 2p": {"electrons_per_atom": 5.1, "centre_eV": -2.72, "lower_mark_eV": -6.7, "upper_mark_eV": -0.5}}, "shares_within_0.3_eV_of_the_valence_band_top_percent": {"O 2p": 98, "the rest": 1}, "shares_within_0.3_eV_of_the_conduction_band_bottom_percent": {"Al 3p": 7, "O 2p": 2, "P 3p": 1, "the rest": 89}, "shares_of_the_highest_filled_state_percent": {"O 2p": 99, "the rest": 1}, "shares_of_the_lowest_empty_state_percent": {"O 2p": 2, "the rest": 98}}, "ground_state": {"method": "r²SCAN", "program": "our DFT code", "energy_above_hull_meV_per_atom": 8, "magnetic_order": "none"}, "notes_on_the_results": {"notes": ["The rest of the states lies in shells that aren't named, such as most elements' outer s, or in no orbital, as between the atoms. At the conduction-band bottom it is so large that the named shells are a poor description.", "The remaining notes are on the crystal's structure and ground state.", "The crystal lies 8 meV per atom above another structure of this formula, a measured one (COD 9010367) in space group P3_121."]}, "run_times": {"this_property": ["Our DFT code, r²SCAN single point with density of states (12 atoms, 100 k-points, 968-point k-mesh for the density of states): 19 s on 16 vCPUs (AMD EPYC)."]}}